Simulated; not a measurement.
{"formula": "Na2SnTeO6", "space_group": "P2_1/c", "property": "Bader charges", "method": {"name": "r²SCAN, with Bader's analysis of the density", "program": "our DFT code", "known_error": "In our tests on over 100 crystals, our DFT code's and VASP's mean charges of an element differed by 0.01 e in the median, and by about 0.3 e at most, in perchlorates, where our DFT code's match a calculation with all the electrons."}, "notes": ["A Bader charge is not an oxidation state: in a salt it's usually smaller, and in an alloy it also counts how the atoms share the space.", "Our own script averages the atoms' charges, and gives any maximum of the density on a bond between two like atoms of a non-metal or metalloid to those atoms.", "The values leave out spin–orbit coupling.", "The remaining notes are on the crystal's structure and ground state.", "A real form can lie above another if it is made at high pressure or temperature. DFT can also misrank two forms, as r²SCAN puts rutile above anatase, and hcp Co above bcc.", "The gap of an oxide of Zn, Cd, In or tetravalent Sn in r²SCAN is often half the real one."], "values": {"mean_charges_e": {"Na": 0.88, "Sn": 2.65, "Te": 3.5, "O": -1.32}, "mean_basin_volumes_Å3": {"Na": 7.6, "Sn": 9.7, "Te": 8.3, "O": 13.5}}, "structure": {"cell": {"a": 5.405, "b": 5.483, "c": 9.41, "beta": 125.07}, "sites": [["Na", "4e", 0.2406, 0.0409, 0.7498], ["Sn", "2a", 0, 0, 0], ["Te", "2d", 0.5, 0, 0.5], ["O", "4e", 0.1664, 0.1966, 0.4547], ["O", "4e", 0.2601, 0.7131, 0.4526], ["O", "4e", 0.3487, 0.0251, 0.2589]], "relaxed_in": "r²SCAN", "starting_structure": "a measured one from the Crystallography Open Database"}, "ground_state": {"method": "r²SCAN", "program": "our DFT code", "energy_above_hull_meV_per_atom": 43, "magnetic_order": "none"}, "notes_on_the_results": {"notes": ["The remaining notes are on the crystal's structure and ground state.", "The crystal lies 43 meV per atom above another structure of this formula, one from our own calculations in space group R3."]}, "run_times": {"this_property": ["Our DFT code, r²SCAN single point with Bader charges (20 atoms, 200 k-points): 10 s on 16 vCPUs (AMD EPYC)."]}}